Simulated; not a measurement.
{"formula": "TaNiGa", "space_group": "F-43m", "property": "surface energy and band edges", "of": {"face": "(3 1 1)", "terminations": ["Ni, with Ga at 0.43 Å beneath it as cut", "Ta, with Ga at 0.86 Å beneath it as cut"]}, "method": {"name": "r²SCAN on a slab", "program": "dft"}, "notes": ["The cut breaks 18.6 Ta–Ga (2.85 Å), 11.1 Ni–Ga (2.47 Å) and 11.1 Ta–Ni (2.47 Å) bonds per nm², for the two new faces together.", "The slab's two sides differ, so its energy and stress are their means, and any pair of numbers is in the order of the terminations.", "The slab is bare and stoichiometric. A learned potential (PET-OMat) chose its cut.", "The values leave out spin–orbit coupling.", "The remaining notes are on the crystal's structure and ground state.", "In an intermetallic compound, boride, carbide or silicide of a transition metal, the gap in r²SCAN can be too wide as well as too narrow.", "With spin–orbit coupling a gap in r²SCAN is usually too narrow, so it needn't be nearer the real one than the gap without."], "caution": "Some of these results are doubtful; see the notes after them.", "values": {"mean_surface_energy_J_per_m2": null, "ionisation_energy_eV": null, "electron_affinity_eV": null}, "structure": {"cell": {"a": 5.699}, "sites": [["Ta", "4a", 0, 0, 0], ["Ni", "4c", 0.25, 0.25, 0.25], ["Ga", "4b", 0.5, 0.5, 0.5]], "relaxed_in": "r²SCAN", "starting_structure": "a calculated one from the Alexandria database", "slab": {"atoms": 36, "thickness_A": 20.6, "surface_cell": {"a": 4.03, "b": 6.98, "gamma": 106.8}}}, "ground_state": {"method": "r²SCAN", "program": "dft", "energy_above_hull_meV_per_atom": 0, "magnetic_order": "none"}, "notes_on_the_results": {"notes": ["As cut, the slab has an electric field inside, from a polar cut or from charge that passes between its sides, and it wasn't relaxed. Another termination of this face needn't have one. Such a field tilts a slab's levels, and makes its energy depend on its thickness. So its figures are unreliable, and none is given as a value."], "on_the_method": {"known_error": "None applies, since it gives no value."}}, "run_times": {"this_property": ["The learned potential PET-OMat, first guess at the structure, which DFT may not use (3 atoms): 7 s on 4 vCPUs (AMD EPYC).", "The learned potential PET-OMat, screening and relaxations of candidate slabs, 4 runs (at most 128 atoms): from 25 s (1 face) to 95 s (7 faces) on 16 vCPUs (AMD EPYC), summing to 3.1 min.", "r²SCAN single point, 12 runs: from 19 s (3 atoms, 539 k-points) to 2.3 min (3 atoms, 4,256 k-points) on 4 vCPUs (Intel Xeon), summing to 12 min.", "r²SCAN single point, 15 runs: from 17 s (21 atoms, 196 k-points, cell with vacuum) to 4.5 min (72 atoms, 70 k-points, cell with vacuum) on 16 vCPUs, summing to 23 min.", "r²SCAN relaxation in a fixed cell, 8 runs (cell with vacuum): from 18 s (30 atoms, 16 k-points, 5 steps) to 5.8 min (66 atoms, 36 k-points, 4 steps) on 16 vCPUs (Intel Xeon), summing to 11 min.", "r²SCAN single point with band energies (42 atoms, 25 k-points, bands at 24 k-points, cell with vacuum): 59 s on 16 vCPUs (Intel Xeon).", "r²SCAN single point with band energies (3 atoms, 7×7×7 k-mesh, bands at 1 k-point): 8 s on 4 vCPUs (Intel Xeon).", "HSE06 single point with band energies (3 atoms, 7×7×7 k-mesh, bands at 2 k-points): 16 s on 16 vCPUs (Intel Xeon).", "HSE06 single point, 3 runs (cell with vacuum): from 68 s (24 atoms, 20 k-points) to 3.3 min (48 atoms, 10 k-points) on 16 vCPUs, summing to 6.2 min.", "Together these used 13 vCPU-hours.", "These runs were for 6 cuts of its faces together."]}}